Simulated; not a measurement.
{"material": "MoN on GaP(001)", "family": "semiconductors under one contact", "design": {"semiconductor": "GaP", "face": "(001)", "contact": "MoN"}, "name": "MoN on GaP(001)", "semiconductor": "GaP", "semiconductor_face": "(001)", "contact": "MoN", "contact_structure": "rock salt", "contact_space_group": "Fm-3m", "spin": "none, so any magnetic order is left out", "terminating_element": null, "segregated_element": null, "method": "Periodic cells of alternating semiconductor and contact, each with two interfaces and its own orientation of the contact, which takes the strain. The learned potential PET-MAD chose each cell's endings and arrangement. Our DFT code then relaxed all but the semiconductor's middle in r²SCAN (PAW, 480 eV). A barrier joins r²SCAN's Fermi level to the bulk's HSE06 band edges through the electrostatic potential in that middle, with spin–orbit coupling in the valence edge. It and the interface energy are means of the cell's two interfaces. The interface energy is against the bulk semiconductor and a bulk supercell of the strained contact that is free to distort, at the chemical potentials given, which are in the middle of any range that is left free, and against the pure element for any added atoms. That supercell has the area in which the cell was searched, and is at least 8 Å thick. The interface energy with no reservoir has each cell at the potentials that favour it least, of those that the two crystals allow. A relaxation has settled once its forces are under 0.12 eV/Å and the next step promises under 0.03 eV, or once they are under 0.35 eV/Å and two steps have gained under 0.03 eV.", "check_against_measurements": {"summary": "The calculated electron barriers were compared with 84 published values, for cleanly laid metals and a few silicides on 16 semiconductors, and their difference between two semiconductors under one contact was 0.42 eV off (root mean square), or 0.38 eV without two partly finished cases. Diamond, SiC, GaN and ZnO were then set aside, as their barriers had been 0.6 to 1.2 eV off in separate checks of changing the contact, and on the other eleven it was 0.30 eV off, against 0.58 eV for predicting none, with barriers that were 0.16 eV too low on average, and nearly 0.4 eV on ZnS, ZnTe and CdTe. The difference between two contacts on one III–V crystal was worse than predicting none, and so was that between two nitrides or other such compounds on Si or Ge. On Ge, counting a later comparison, six of the seven contacts that were calculated under 0.35 eV measure 0.49 to 0.60. The ordered alloys, InAs, GaSb, AlSb, AlP, BP, BAs, BeTe, CdSe, the polar faces of CdS, compound contacts on any of these but Si and Ge, hole barriers, interface energies and the effect of changing the face are unchecked.", "properties": {"electron barrier": {"bar": "missed, with an error in a change of 0.42 eV, against a bar of 0.40 and 1.50 for predicting no change, once two partly finished cases are counted", "least_change_taken_as_resolved": "0.45 eV"}}, "failed": {"a barrier's change between two contacts on one III–V crystal": "an error in a change of 0.22 eV, against a bar of 0.40 and 0.17 for predicting no change", "a barrier's change between two nitrides or other such compounds on Si or Ge": "an error in a change of 0.36 eV, against a bar of 0.40 and 0.26 for predicting no change"}}, "notes": ["every interface is clean and at 0 K; the search lets the outer 3 to 4 Å of each crystal mix, which for a reactive metal can take up most or all of the contact, as that may be only 11 Å thick", "the search is short and can miss the lowest arrangement, and the barriers have no image lowering or band bending", "the k-mesh is shifted to leave out the zone's centre, so states at a band's very edge aren't sampled; a negative barrier means that the Fermi level lies in the band, and its size is rough", "VASP supplied the band edges' small steps from the k-mesh to the true extrema, and the spin–orbit shift"], "caution": "Some of these results are doubtful; see the notes after them.", "electron_barrier_eV": 1.02, "hole_barrier_eV": 1.21, "hse06_band_gap_eV": 2.23, "interface_energy_J_per_m2": 0.87, "interface_energy_with_no_reservoir_J_per_m2": 1.11, "values_are": "means over the cells", "cells_without_a_result": 0, "barrier_standard_error_eV": 0.19, "barrier_standard_error_is": "from these cells' scatter", "chemical_potentials_against_the_elements_eV": {"Ga": -0.53, "P": -0.53, "Mo": -0.08, "N": -0.08}, "cells": [{"contact_face": "(111)", "contact_strains_percent": [2.9, -1.0], "area_angstrom2": 74.3, "formula": "Ga42Mo45N54P42", "electron_barrier_eV": 0.73, "hole_barrier_eV": 1.51, "interface_energy_J_per_m2": 0.51, "rough_electron_barriers_at_the_semiconductors_upper_and_lower_faces_from_the_field_in_its_middle_eV": null, "k_mesh": [6, 2, 1], "largest_force_eV_per_angstrom": 0.119, "relaxation_settled": true, "thickest_mixed_layer_angstrom": 0.0, "contact_atoms": 99, "contact_atoms_over_3.6_angstrom_from_the_semiconductors": 64, "structure_from_the_learned_potential": {"lattice_angstrom": [[3.854, 3.854, 0.0], [-11.561, 7.707, 0.0], [-3.578, -0.108, 36.986]], "species": ["N", "N", "N", "N", "N", "N", "N", "N", "N", "Mo", "Mo", "Mo", "Mo", "Mo", "Mo", "Mo", "Mo", "Mo", "N", "N", "N", "N", "N", "N", "N", "N", "N", "P", "P", "Ga", "Ga", "Ga", "Ga", "P", "P", "P", "P", "P", "Ga", "Ga", "Ga", "Ga", "Ga", "P", "P", "P", "P", "P", "Ga", "Ga", "Ga", "Ga", "Ga", "P", "P", "P", "P", "P", "Ga", "Ga", "Ga", "Ga", "Ga", "P", "P", "P", "P", "P", "Ga", "Ga", "Ga", "Ga", "Ga", "P", "P", "P", "P", "P", "Ga", "Ga", "Ga", "Ga", "Ga", "P", "P", "P", "P", "P", "Ga", "Ga", "Ga", "Ga", "Ga", "P", "P", "P", "P", "P", "Ga", "Ga", "Ga", "Ga", "Ga", "P", "P", "P", "P", "P", "Ga", "Ga", "Ga", "Mo", "Mo", "N", "N", "N", "N", "N", "N", "N", "N", "N", "Mo", "Mo", "Mo", "Mo", "Mo", "Mo", "Mo", "N", "N", "N", "N", "N", "N", "N", "N", "N", "Mo", "Mo", "Mo", "Mo", "Mo", "Mo", "Mo", "Mo", "Mo", "N", "N", "N", "N", "N", "N", "N", "N", "N", "Mo", "Mo", "Mo", "Mo", "Mo", "Mo", "Mo", "Mo", "Mo", "N", "N", "N", "N", "N", "N", "N", "N", "N", "Mo", "Mo", "Mo", "Mo", "Mo", "Mo", "Mo", "Mo", "Mo"], "cartesian_positions_angstrom": [[2.211, 3.666, -15.904], [-8.476, 5.957, -15.78], [-0.107, 5.617, -15.772], [-2.426, 7.905, -15.694], [-10.393, 8.066, -15.629], [-3.355, 4.651, -15.75], [-7.517, 9.067, -15.741], [-5.62, 6.856, -15.441], [-1.207, 2.48, -15.843], [-1.505, 4.224, -14.569], [0.453, 2.072, -14.502], [-1.011, 6.95, -14.484], [-3.699, 6.451, -14.487], [1.243, 4.688, -14.362], [-8.445, 10.362, -14.334], [-5.726, 8.642, -14.241], [-7.056, 5.521, -14.287], [-8.982, 7.325, -14.211], [-2.124, 5.804, -13.349], [-2.949, 2.813, -13.458], [-5.014, 5.055, -13.386], [-9.479, 9.16, -13.303], [-0.81, 0.628, -13.39], [-6.521, 10.259, -13.196], [-7.151, 7.317, -13.218], [-0.018, 3.642, -13.215], [-4.112, 8.014, -13.082], [-2.974, 3.265, -11.866], [-4.817, 4.551, -11.822], [-11.304, 7.71, -11.888], [-7.566, 7.744, -11.455], [-0.51, 3.654, -11.403], [-3.396, 7.885, -11.34], [-7.73, 9.712, -10.294], [0.083, 5.65, -10.33], [-3.974, 5.928, -10.234], [0.073, 1.75, -10.235], [-7.736, 5.899, -10.075], [-1.914, 5.77, -8.942], [-1.871, 1.779, -8.873], [-9.61, 9.617, -8.841], [-5.869, 9.67, -8.812], [-5.813, 5.888, -8.731], [-1.909, 3.811, -7.595], [-1.919, 7.699, -7.541], [-9.642, 7.72, -7.466], [1.921, 3.803, -7.457], [-5.781, 7.779, -7.419], [-7.708, 11.564, -6.101], [-3.826, 7.715, -6.108], [-7.723, 7.711, -6.092], [-0.024, 3.848, -6.126], [-3.832, 3.847, -6.15], [0.0, 1.927, -4.769], [-7.708, 5.781, -4.769], [-7.708, 9.634, -4.769], [0.0, 5.781, -4.769], [-3.854, 5.781, -4.769], [-5.781, 9.634, -3.406], [-1.927, 5.781, -3.406], [-5.781, 5.781, -3.406], [1.927, 1.927, -3.406], [-1.927, 1.927, -3.406], [-9.634, 7.708, -2.044], [-1.927, 7.708, -2.044], [-5.781, 7.708, -2.044], [1.927, 3.854, -2.044], [-1.927, 3.854, -2.044], [-3.854, 7.708, -0.681], [0.0, 3.854, -0.681], [-3.854, 3.854, -0.681], [-7.708, 7.708, -0.681], [3.854, 3.854, -0.681], [-7.708, 5.781, 0.681], [0.0, 5.781, 0.681], [-3.854, 5.781, 0.681], [-7.708, 9.634, 0.681], [0.0, 1.927, 0.681], [-1.927, 5.781, 2.044], [-9.634, 9.634, 2.044], [-1.927, 1.927, 2.044], [-5.781, 5.781, 2.044], [-5.781, 9.634, 2.044], [-1.927, 7.708, 3.406], [1.927, 3.854, 3.406], [-1.927, 3.854, 3.406], [-5.781, 7.708, 3.406], [-9.634, 7.708, 3.406], [0.0, 3.854, 4.769], [-7.708, 7.708, 4.769], [3.854, 3.854, 4.769], [-3.854, 3.854, 4.769], [-3.854, 7.708, 4.769], [-0.035, 5.791, 6.124], [-7.671, 9.639, 6.125], [-0.004, 1.919, 6.108], [-3.862, 5.79, 6.165], [-7.685, 5.763, 6.154], [-1.944, 2.041, 7.426], [-9.621, 9.574, 7.417], [-5.748, 9.602, 7.517], [-1.938, 5.803, 7.542], [-5.775, 5.771, 7.574], [1.869, 3.875, 8.632], [-5.985, 7.73, 8.917], [-1.988, 3.868, 8.921], [-9.48, 7.717, 8.925], [-5.627, 3.823, 9.005], [3.822, 3.837, 9.816], [-3.927, 7.615, 9.974], [0.076, 3.96, 10.134], [-3.678, 3.599, 10.872], [-7.853, 7.875, 10.999], [0.688, 5.682, 11.377], [-6.59, 9.198, 11.66], [-7.453, 6.21, 11.682], [3.17, 3.752, 11.566], [-2.476, 4.931, 11.624], [-4.317, 7.137, 11.753], [-0.015, 2.914, 11.72], [-9.394, 8.419, 11.831], [-5.26, 4.195, 11.811], [1.88, 2.649, 12.754], [-5.011, 8.896, 12.789], [-5.652, 5.85, 12.828], [-6.855, 10.894, 12.879], [-0.758, 4.685, 12.77], [-2.506, 6.564, 12.719], [-1.41, 1.488, 12.645], [0.39, 1.337, 13.861], [-3.186, 8.343, 14.026], [1.078, 4.231, 13.984], [-1.839, 3.291, 13.769], [-0.855, 6.35, 14.089], [-6.178, 7.591, 13.931], [-8.951, 6.649, 14.155], [-8.203, 9.621, 14.116], [-3.859, 5.534, 14.041], [-5.229, 4.422, 15.045], [-2.084, 4.962, 15.105], [-7.125, 6.31, 15.178], [-4.548, 7.152, 15.232], [-9.633, 8.375, 15.125], [-6.362, 9.194, 15.134], [-0.285, 3.04, 15.179], [2.963, 3.779, 14.839], [0.997, 6.13, 15.209], [-3.608, 3.842, 16.445], [-0.31, 4.793, 16.436], [-5.542, 5.734, 16.633], [-2.577, 6.749, 16.235], [-7.947, 7.977, 16.495], [-4.645, 8.938, 16.535], [1.616, 2.565, 16.222], [-7.009, 10.846, 16.425], [-1.222, 1.48, 16.388], [-2.929, 8.226, 17.768], [-3.662, 5.68, 17.752], [-9.14, 6.697, 17.82], [-6.084, 7.597, 17.362], [0.681, 1.093, 17.46], [-8.473, 9.824, 17.685], [-1.705, 3.352, 17.33], [1.346, 4.119, 17.734], [-1.051, 6.43, 17.72], [-4.979, 4.321, 18.965], [-2.034, 4.877, 18.858], [-7.189, 6.249, 18.777], [-4.493, 7.254, 18.931], [-9.451, 8.498, 18.984], [-6.67, 9.133, 18.846], [-0.077, 2.827, 18.686], [3.131, 3.921, 18.876], [0.958, 6.058, 18.672], [-4.859, 9.108, 20.038], [-5.623, 5.904, 20.352], [-6.737, 10.934, 20.035], [-7.856, 7.717, 20.143], [-1.442, 1.682, 20.244], [1.668, 2.601, 19.917], [-3.328, 3.627, 20.298], [-0.082, 4.615, 19.928], [-2.552, 6.741, 19.884]]}, "structure_relaxed_in_r2scan": {"lattice_angstrom": [[3.854, 3.854, 0.0], [-11.561, 7.707, 0.0], [-3.585, -0.156, 37.027]], "species": ["N", "N", "N", "N", "N", "N", "N", "N", "N", "Mo", "Mo", "Mo", "Mo", "Mo", "Mo", "Mo", "Mo", "Mo", "N", "N", "N", "N", "N", "N", "N", "N", "N", "P", "P", "Ga", "Ga", "Ga", "Ga", "P", "P", "P", "P", "P", "Ga", "Ga", "Ga", "Ga", "Ga", "P", "P", "P", "P", "P", "Ga", "Ga", "Ga", "Ga", "Ga", "P", "P", "P", "P", "P", "Ga", "Ga", "Ga", "Ga", "Ga", "P", "P", "P", "P", "P", "Ga", "Ga", "Ga", "Ga", "Ga", "P", "P", "P", "P", "P", "Ga", "Ga", "Ga", "Ga", "Ga", "P", "P", "P", "P", "P", "Ga", "Ga", "Ga", "Ga", "Ga", "P", "P", "P", "P", "P", "Ga", "Ga", "Ga", "Ga", "Ga", "P", "P", "P", "P", "P", "Ga", "Ga", "Ga", "Mo", "Mo", "N", "N", "N", "N", "N", "N", "N", "N", "N", "Mo", "Mo", "Mo", "Mo", "Mo", "Mo", "Mo", "N", "N", "N", "N", "N", "N", "N", "N", "N", "Mo", "Mo", "Mo", "Mo", "Mo", "Mo", "Mo", "Mo", "Mo", "N", "N", "N", "N", "N", "N", "N", "N", "N", "Mo", "Mo", "Mo", "Mo", "Mo", "Mo", "Mo", "Mo", "Mo", "N", "N", "N", "N", "N", "N", "N", "N", "N", "Mo", "Mo", "Mo", "Mo", "Mo", "Mo", "Mo", "Mo", "Mo"], "cartesian_positions_angstrom": [[2.171, 3.608, -15.956], [-8.53, 5.883, -15.787], [-0.039, 5.773, -15.886], [-2.456, 7.882, -15.688], [-10.422, 8.013, -15.715], [-3.385, 4.68, -15.767], [-7.658, 9.058, -15.697], [-5.673, 6.934, -15.448], [-1.177, 2.472, -15.912], [-1.599, 4.117, -14.543], [0.392, 2.034, -14.526], [-1.082, 6.864, -14.427], [-3.718, 6.446, -14.481], [1.142, 4.717, -14.392], [-8.539, 10.312, -14.383], [-5.621, 8.627, -14.202], [-7.023, 5.564, -14.313], [-8.904, 7.336, -14.32], [-2.168, 5.715, -13.317], [-3.036, 2.731, -13.395], [-5.028, 5.061, -13.354], [-9.542, 9.148, -13.305], [-0.853, 0.542, -13.437], [-6.402, 10.313, -13.214], [-7.169, 7.313, -13.211], [-0.072, 3.594, -13.243], [-4.006, 8.012, -13.082], [-3.014, 3.231, -11.826], [-4.815, 4.562, -11.81], [-11.25, 7.712, -11.982], [-7.577, 7.759, -11.464], [-0.52, 3.645, -11.433], [-3.367, 7.895, -11.34], [-7.721, 9.743, -10.319], [0.08, 5.612, -10.287], [-3.972, 5.947, -10.216], [0.064, 1.74, -10.27], [-7.734, 5.903, -10.072], [-1.921, 5.769, -8.936], [-1.847, 1.765, -8.875], [-9.61, 9.626, -8.887], [-5.874, 9.672, -8.83], [-5.815, 5.902, -8.732], [-1.906, 3.805, -7.588], [-1.925, 7.706, -7.537], [-9.642, 7.731, -7.483], [1.925, 3.791, -7.457], [-5.789, 7.791, -7.413], [-7.704, 11.563, -6.113], [-3.828, 7.716, -6.115], [-7.733, 7.711, -6.102], [-0.021, 3.846, -6.135], [-3.834, 3.846, -6.162], [0.0, 1.927, -4.769], [-7.708, 5.781, -4.769], [-7.708, 9.634, -4.769], [0.0, 5.781, -4.769], [-3.854, 5.781, -4.769], [-5.781, 9.634, -3.406], [-1.927, 5.781, -3.406], [-5.781, 5.781, -3.406], [1.927, 1.927, -3.406], [-1.927, 1.927, -3.406], [-9.634, 7.708, -2.044], [-1.927, 7.708, -2.044], [-5.781, 7.708, -2.044], [1.927, 3.854, -2.044], [-1.927, 3.854, -2.044], [-3.854, 7.708, -0.681], [0.0, 3.854, -0.681], [-3.854, 3.854, -0.681], [-7.708, 7.708, -0.681], [3.854, 3.854, -0.681], [-7.708, 5.781, 0.681], [0.0, 5.781, 0.681], [-3.854, 5.781, 0.681], [-7.708, 9.634, 0.681], [0.0, 1.927, 0.681], [-1.927, 5.781, 2.044], [-9.634, 9.634, 2.044], [-1.927, 1.927, 2.044], [-5.781, 5.781, 2.044], [-5.781, 9.634, 2.044], [-1.927, 7.708, 3.406], [1.927, 3.854, 3.406], [-1.927, 3.854, 3.406], [-5.781, 7.708, 3.406], [-9.634, 7.708, 3.406], [0.0, 3.854, 4.769], [-7.708, 7.708, 4.769], [3.854, 3.854, 4.769], [-3.854, 3.854, 4.769], [-3.854, 7.708, 4.769], [-0.041, 5.789, 6.124], [-7.664, 9.644, 6.12], [-0.006, 1.918, 6.1], [-3.864, 5.784, 6.152], [-7.678, 5.768, 6.135], [-1.944, 2.033, 7.43], [-9.62, 9.558, 7.416], [-5.733, 9.627, 7.519], [-1.949, 5.801, 7.552], [-5.778, 5.777, 7.564], [1.885, 3.861, 8.616], [-5.999, 7.745, 8.872], [-1.97, 3.86, 8.93], [-9.467, 7.736, 8.94], [-5.669, 3.825, 8.995], [3.834, 3.806, 9.82], [-3.98, 7.62, 9.973], [0.106, 3.872, 10.12], [-3.656, 3.505, 10.83], [-7.825, 7.958, 11.026], [0.721, 5.679, 11.424], [-6.554, 9.284, 11.651], [-7.428, 6.264, 11.626], [3.139, 3.738, 11.539], [-2.577, 4.842, 11.638], [-4.394, 7.117, 11.727], [0.034, 2.913, 11.737], [-9.356, 8.427, 11.891], [-5.297, 4.126, 11.766], [1.885, 2.663, 12.777], [-4.992, 8.938, 12.794], [-5.74, 5.788, 12.692], [-6.83, 10.942, 12.925], [-0.837, 4.719, 12.728], [-2.537, 6.564, 12.637], [-1.282, 1.393, 12.711], [0.438, 1.358, 13.961], [-3.214, 8.27, 13.963], [1.126, 4.289, 14.01], [-1.783, 3.298, 13.783], [-0.873, 6.326, 14.058], [-6.086, 7.578, 13.942], [-8.968, 6.763, 14.178], [-8.156, 9.68, 14.188], [-3.925, 5.576, 14.046], [-5.239, 4.41, 14.937], [-2.096, 4.969, 15.124], [-7.052, 6.204, 15.006], [-4.532, 7.185, 15.315], [-9.377, 8.499, 15.348], [-6.249, 9.234, 15.137], [-0.272, 3.046, 15.209], [2.993, 3.827, 14.85], [1.01, 6.131, 15.176], [-3.617, 3.84, 16.375], [-0.335, 4.781, 16.436], [-5.588, 5.732, 16.556], [-2.594, 6.763, 16.247], [-7.844, 7.853, 16.601], [-4.595, 8.963, 16.524], [1.611, 2.67, 16.326], [-6.974, 10.863, 16.488], [-1.242, 1.525, 16.433], [-2.91, 8.236, 17.779], [-3.689, 5.727, 17.743], [-9.098, 6.642, 17.863], [-5.977, 7.638, 17.4], [0.684, 1.152, 17.415], [-8.403, 9.674, 17.618], [-1.75, 3.394, 17.274], [1.314, 4.225, 17.854], [-1.085, 6.461, 17.72], [-4.982, 4.346, 18.925], [-2.065, 4.928, 18.824], [-7.207, 6.212, 18.853], [-4.454, 7.261, 18.965], [-9.575, 8.432, 19.028], [-6.684, 9.098, 18.894], [-0.095, 2.836, 18.66], [3.106, 3.838, 18.899], [0.863, 6.106, 18.708], [-4.861, 9.045, 20.083], [-5.628, 5.834, 20.469], [-6.727, 10.829, 20.036], [-7.961, 7.666, 20.131], [-1.521, 1.572, 20.162], [1.639, 2.572, 19.807], [-3.413, 3.692, 20.445], [-0.148, 4.577, 19.931], [-2.513, 6.784, 19.887]]}}, {"contact_face": "(111)", "contact_strains_percent": [5.7, -5.3], "area_angstrom2": 89.1, "formula": "Ga59Mo55N66P54", "electron_barrier_eV": 0.96, "hole_barrier_eV": 1.27, "interface_energy_J_per_m2": 0.76, "rough_electron_barriers_at_the_semiconductors_upper_and_lower_faces_from_the_field_in_its_middle_eV": null, "k_mesh": [4, 2, 1], "largest_force_eV_per_angstrom": 0.115, "relaxation_settled": true, "thickest_mixed_layer_angstrom": 0.0, "contact_atoms": 121, "contact_atoms_over_3.6_angstrom_from_the_semiconductors": 77, "structure_from_the_learned_potential": {"lattice_angstrom": [[7.707, 0.0, 0.0], [0.0, 11.561, 0.0], [-2.455, 0.805, 39.843]], "species": ["N", "N", "N", "N", "N", "N", "N", "N", "N", "N", "N", "Mo", "Mo", "Mo", "Mo", "Mo", "Mo", "Mo", "Mo", "Mo", "Mo", "N", "N", "N", "N", "N", "N", "N", "N", "N", "N", "N", "Mo", "Ga", "Ga", "Ga", "Ga", "Ga", "P", "P", "P", "P", "P", "P", "Ga", "Ga", "Ga", "Ga", "Ga", "Ga", "P", "P", "P", "P", "P", "P", "Ga", "Ga", "Ga", "Ga", "Ga", "Ga", "P", "P", "P", "P", "P", "P", "Ga", "Ga", "Ga", "Ga", "Ga", "Ga", "P", "P", "P", "P", "P", "P", "Ga", "Ga", "Ga", "Ga", "Ga", "Ga", "P", "P", "P", "P", "P", "P", "Ga", "Ga", "Ga", "Ga", "Ga", "Ga", "P", "P", "P", "P", "P", "P", "Ga", "Ga", "Ga", "Ga", "Ga", "Ga", "P", "P", "P", "P", "P", "P", "Ga", "Ga", "Ga", "Ga", "Ga", "Ga", "P", "P", "P", "P", "P", "P", "Ga", "Ga", "Ga", "Ga", "Ga", "Ga", "P", "P", "P", "P", "P", "P", "Ga", "Ga", "Ga", "Ga", "Ga", "Ga", "N", "N", "N", "N", "N", "N", "N", "N", "N", "N", "N", "Mo", "Mo", "Mo", "Mo", "Mo", "Mo", "Mo", "Mo", "Mo", "Mo", "Mo", "N", "N", "N", "N", "N", "N", "N", "N", "N", "N", "N", "Mo", "Mo", "Mo", "Mo", "Mo", "Mo", "Mo", "Mo", "Mo", "Mo", "Mo", "N", "N", "N", "N", "N", "N", "N", "N", "N", "N", "N", "Mo", "Mo", "Mo", "Mo", "Mo", "Mo", "Mo", "Mo", "Mo", "Mo", "Mo", "N", "N", "N", "N", "N", "N", "N", "N", "N", "N", "N", "Mo", "Mo", "Mo", "Mo", "Mo", "Mo", "Mo", "Mo", "Mo", "Mo", "Mo"], "cartesian_positions_angstrom": [[4.161, 5.564, -15.547], [3.54, 2.902, -15.524], [2.967, 11.237, -15.54], [6.376, 3.669, -15.527], [7.577, 10.177, -15.335], [0.69, 1.409, -15.489], [2.099, 7.996, -15.675], [7.074, 6.928, -15.623], [4.938, 8.738, -15.504], [5.674, 0.505, -15.519], [1.331, 4.765, -15.397], [4.068, 1.169, -14.28], [2.572, 6.234, -14.318], [1.307, 11.166, -14.147], [3.323, 9.466, -14.222], [1.92, 2.823, -14.231], [0.511, 8.343, -14.344], [7.248, 5.191, -14.212], [6.589, 1.953, -14.211], [5.316, 6.914, -14.27], [5.961, 10.081, -14.047], [7.153, 0.081, -13.173], [0.839, 6.599, -13.257], [1.607, 9.539, -13.111], [0.149, 3.386, -13.212], [2.842, 4.44, -13.226], [4.387, 10.917, -13.158], [3.641, 7.612, -13.188], [5.147, 2.488, -13.072], [6.455, 8.352, -13.145], [2.306, 1.106, -13.13], [5.656, 5.229, -13.049], [4.322, 4.067, -12.262], [7.633, 7.571, -11.744], [3.505, 0.239, -11.646], [7.604, 11.511, -11.395], [0.066, 3.726, -11.403], [3.78, 7.757, -11.34], [3.883, 2.168, -10.337], [3.917, 5.701, -10.29], [0.002, 9.512, -10.24], [3.758, 9.774, -10.226], [7.701, 5.726, -10.221], [0.038, 1.848, -10.082], [1.979, 5.759, -8.885], [5.741, 9.64, -8.882], [5.705, 1.931, -8.844], [2.058, 1.962, -8.83], [5.77, 5.769, -8.825], [1.896, 9.624, -8.804], [5.771, 7.716, -7.509], [5.768, -0.006, -7.506], [1.929, 7.679, -7.501], [1.942, 0.013, -7.492], [1.938, 3.87, -7.48], [5.779, 3.847, -7.479], [3.858, -0.007, -6.115], [3.86, 3.859, -6.108], [3.854, 7.706, -6.122], [-0.0, 0.011, -6.132], [0.003, 3.854, -6.117], [-0.004, 7.705, -6.129], [3.854, 1.927, -4.769], [3.854, 5.781, -4.769], [3.854, 9.634, -4.769], [0.0, 1.927, -4.769], [0.0, 5.781, -4.769], [0.0, 9.634, -4.769], [5.781, 9.634, -3.406], [5.781, 1.927, -3.406], [5.781, 5.781, -3.406], [1.927, 9.634, -3.406], [1.927, 1.927, -3.406], [1.927, 5.781, -3.406], [5.781, 0.0, -2.044], [5.781, 3.854, -2.044], [5.781, 7.708, -2.044], [1.927, 0.0, -2.044], [1.927, 3.854, -2.044], [1.927, 7.708, -2.044], [0.0, 7.708, -0.681], [0.0, 0.0, -0.681], [0.0, 3.854, -0.681], [3.854, 7.708, -0.681], [3.854, 0.0, -0.681], [3.854, 3.854, -0.681], [0.0, 9.634, 0.681], [0.0, 1.927, 0.681], [0.0, 5.781, 0.681], [3.854, 9.634, 0.681], [3.854, 1.927, 0.681], [3.854, 5.781, 0.681], [1.927, 5.781, 2.044], [1.927, 9.634, 2.044], [1.927, 1.927, 2.044], [5.781, 5.781, 2.044], [5.781, 9.634, 2.044], [5.781, 1.927, 2.044], [1.927, 7.708, 3.406], [1.927, 0.0, 3.406], [1.927, 3.854, 3.406], [5.781, 7.708, 3.406], [5.781, 0.0, 3.406], [5.781, 3.854, 3.406], [3.854, 3.854, 4.769], [3.854, 7.708, 4.769], [3.854, 0.0, 4.769], [7.708, 3.854, 4.769], [7.708, 7.708, 4.769], [7.708, 0.0, 4.769], [3.854, 5.767, 6.134], [3.859, 9.643, 6.134], [3.853, 1.934, 6.143], [7.713, 5.764, 6.125], [7.694, 9.643, 6.115], [7.705, 1.929, 6.132], [1.91, 9.653, 7.461], [1.925, 5.73, 7.496], [5.789, 5.764, 7.484], [5.79, 9.66, 7.501], [1.918, 1.959, 7.502], [5.787, 1.92, 7.506], [1.916, 7.697, 8.765], [1.89, 0.022, 8.828], [5.82, 7.705, 8.813], [5.806, 3.844, 8.874], [5.77, 0.013, 8.904], [1.913, 3.839, 8.95], [3.845, 7.686, 10.07], [0.047, 7.708, 10.177], [3.778, 11.552, 10.206], [0.023, 0.076, 10.26], [3.91, 3.787, 10.257], [7.661, 3.895, 10.34], [3.881, 5.815, 11.454], [3.789, 9.553, 11.468], [0.072, 9.638, 11.506], [3.844, 1.851, 11.65], [0.01, 5.878, 11.673], [7.66, 1.962, 11.747], [5.767, 9.614, 12.71], [5.676, 6.237, 12.905], [2.064, 5.809, 12.961], [1.934, 2.227, 13.035], [1.957, 9.448, 13.032], [5.729, 1.372, 13.1], [5.86, 11.141, 13.965], [5.58, 8.044, 13.994], [2.172, 4.025, 14.031], [2.681, 7.119, 14.38], [3.236, 10.258, 14.41], [5.179, 5.218, 14.504], [0.754, 9.334, 14.604], [0.145, 6.145, 14.604], [4.661, 1.97, 14.723], [1.718, 1.192, 14.698], [7.226, 3.089, 14.781], [4.353, 11.523, 15.345], [6.544, 9.526, 15.395], [4.092, 8.525, 15.39], [0.76, 4.432, 15.481], [3.297, 5.319, 15.479], [5.412, 3.545, 15.596], [1.022, 7.555, 15.562], [2.878, 2.708, 15.69], [6.172, 6.735, 15.621], [1.707, 10.895, 15.636], [0.082, 1.467, 15.93], [7.454, 11.09, 16.561], [4.223, 6.845, 16.597], [4.906, 10.075, 16.635], [3.528, 1.092, 17.074], [6.753, 5.06, 16.906], [2.381, 9.143, 16.861], [1.725, 5.938, 16.879], [7.469, 8.502, 17.015], [1.147, 2.934, 16.973], [4.007, 4.111, 17.083], [6.203, 2.226, 17.235], [2.264, 4.372, 18.341], [7.413, 3.591, 18.398], [4.538, 2.533, 18.433], [3.056, 7.55, 18.175], [-0.012, 6.635, 17.904], [5.198, 5.824, 18.135], [3.308, 10.7, 17.822], [0.786, 9.903, 18.117], [5.528, 8.538, 17.88], [1.606, 1.128, 18.045], [6.744, 0.384, 18.321], [2.57, 2.514, 19.177], [7.753, 1.812, 19.473], [5.103, 0.787, 19.524], [3.396, 5.792, 19.321], [0.685, 5.226, 19.506], [5.669, 4.197, 19.449], [3.952, 9.079, 19.205], [1.249, 8.162, 19.25], [6.339, 7.214, 19.422], [2.457, 11.507, 19.548], [6.516, 9.969, 19.035], [2.033, 6.751, 20.536], [6.722, 5.688, 20.873], [3.901, 4.185, 20.629], [2.376, 9.629, 20.516], [7.522, 8.946, 20.614], [4.552, 7.366, 20.545], [3.477, 1.396, 20.703], [0.582, 11.624, 20.579], [5.668, 10.758, 20.84], [1.291, 3.401, 20.554], [5.947, 2.404, 20.606], [2.25, 4.812, 21.86], [7.234, 3.746, 21.753], [4.486, 2.775, 22.117], [3.032, 8.035, 21.905], [0.29, 7.085, 21.698], [4.938, 5.646, 21.904], [3.692, 11.005, 21.684], [0.889, 10.089, 22.054], [5.642, 8.778, 21.67], [1.666, 1.644, 21.908], [6.648, 0.72, 21.85], [1.393, 8.138, 23.287], [6.451, 7.221, 23.138], [3.47, 6.264, 23.353], [2.349, 11.344, 23.274], [6.969, 10.676, 23.36], [4.338, 9.577, 23.147], [2.742, 3.07, 23.378], [0.079, 2.233, 23.279], [4.869, 0.826, 23.063], [0.448, 5.257, 23.048], [5.798, 4.012, 23.314]]}, "structure_relaxed_in_r2scan": {"lattice_angstrom": [[7.707, 0.0, 0.0], [0.0, 11.561, 0.0], [-2.486, 0.754, 39.883]], "species": ["N", "N", "N", "N", "N", "N", "N", "N", "N", "N", "N", "Mo", "Mo", "Mo", "Mo", "Mo", "Mo", "Mo", "Mo", "Mo", "Mo", "N", "N", "N", "N", "N", "N", "N", "N", "N", "N", "N", "Mo", "Ga", "Ga", "Ga", "Ga", "Ga", "P", "P", "P", "P", "P", "P", "Ga", "Ga", "Ga", "Ga", "Ga", "Ga", "P", "P", "P", "P", "P", "P", "Ga", "Ga", "Ga", "Ga", "Ga", "Ga", "P", "P", "P", "P", "P", "P", "Ga", "Ga", "Ga", "Ga", "Ga", "Ga", "P", "P", "P", "P", "P", "P", "Ga", "Ga", "Ga", "Ga", "Ga", "Ga", "P", "P", "P", "P", "P", "P", "Ga", "Ga", "Ga", "Ga", "Ga", "Ga", "P", "P", "P", "P", "P", "P", "Ga", "Ga", "Ga", "Ga", "Ga", "Ga", "P", "P", "P", "P", "P", "P", "Ga", "Ga", "Ga", "Ga", "Ga", "Ga", "P", "P", "P", "P", "P", "P", "Ga", "Ga", "Ga", "Ga", "Ga", "Ga", "P", "P", "P", "P", "P", "P", "Ga", "Ga", "Ga", "Ga", "Ga", "Ga", "N", "N", "N", "N", "N", "N", "N", "N", "N", "N", "N", "Mo", "Mo", "Mo", "Mo", "Mo", "Mo", "Mo", "Mo", "Mo", "Mo", "Mo", "N", "N", "N", "N", "N", "N", "N", "N", "N", "N", "N", "Mo", "Mo", "Mo", "Mo", "Mo", "Mo", "Mo", "Mo", "Mo", "Mo", "Mo", "N", "N", "N", "N", "N", "N", "N", "N", "N", "N", "N", "Mo", "Mo", "Mo", "Mo", "Mo", "Mo", "Mo", "Mo", "Mo", "Mo", "Mo", "N", "N", "N", "N", "N", "N", "N", "N", "N", "N", "N", "Mo", "Mo", "Mo", "Mo", "Mo", "Mo", "Mo", "Mo", "Mo", "Mo", "Mo"], "cartesian_positions_angstrom": [[4.176, 5.512, -15.537], [3.595, 2.944, -15.51], [2.993, 11.257, -15.619], [6.369, 3.669, -15.513], [7.628, 10.255, -15.371], [0.748, 1.434, -15.489], [2.182, 8.047, -15.65], [7.038, 6.92, -15.593], [4.893, 8.769, -15.527], [5.768, 0.512, -15.543], [1.327, 4.772, -15.361], [4.136, 1.154, -14.336], [2.582, 6.246, -14.301], [1.385, 11.193, -14.19], [3.303, 9.525, -14.246], [1.879, 2.873, -14.296], [0.5, 8.31, -14.402], [7.252, 5.222, -14.175], [6.603, 1.932, -14.183], [5.306, 6.916, -14.244], [6.033, 10.065, -14.108], [7.192, 0.109, -13.21], [0.856, 6.609, -13.218], [1.593, 9.577, -13.121], [0.184, 3.386, -13.216], [2.87, 4.449, -13.147], [4.44, 10.908, -13.174], [3.644, 7.65, -13.207], [5.119, 2.447, -13.08], [6.467, 8.345, -13.144], [2.361, 1.143, -13.168], [5.661, 5.201, -13.033], [4.314, 4.086, -12.214], [7.652, 7.593, -11.76], [3.613, 0.238, -11.698], [7.596, 11.51, -11.434], [0.116, 3.748, -11.415], [3.778, 7.767, -11.375], [3.915, 2.139, -10.358], [3.928, 5.714, -10.28], [-0.011, 9.516, -10.254], [3.739, 9.783, -10.239], [7.689, 5.75, -10.222], [0.048, 1.852, -10.101], [1.978, 5.765, -8.903], [5.726, 9.64, -8.901], [5.729, 1.93, -8.854], [2.067, 1.954, -8.857], [5.774, 5.77, -8.828], [1.881, 9.626, -8.819], [5.765, 7.72, -7.508], [5.769, -0.007, -7.51], [1.921, 7.68, -7.505], [1.941, 0.014, -7.498], [1.941, 3.867, -7.494], [5.778, 3.846, -7.477], [3.856, -0.008, -6.126], [3.855, 3.857, -6.12], [3.846, 7.705, -6.133], [-0.001, 0.011, -6.142], [0.008, 3.852, -6.131], [-0.009, 7.706, -6.138], [3.854, 1.927, -4.769], [3.854, 5.781, -4.769], [3.854, 9.634, -4.769], [0.0, 1.927, -4.769], [0.0, 5.781, -4.769], [0.0, 9.634, -4.769], [5.781, 9.634, -3.406], [5.781, 1.927, -3.406], [5.781, 5.781, -3.406], [1.927, 9.634, -3.406], [1.927, 1.927, -3.406], [1.927, 5.781, -3.406], [5.781, 0.0, -2.044], [5.781, 3.854, -2.044], [5.781, 7.708, -2.044], [1.927, 0.0, -2.044], [1.927, 3.854, -2.044], [1.927, 7.708, -2.044], [0.0, 7.708, -0.681], [0.0, 0.0, -0.681], [0.0, 3.854, -0.681], [3.854, 7.708, -0.681], [3.854, 0.0, -0.681], [3.854, 3.854, -0.681], [0.0, 9.634, 0.681], [0.0, 1.927, 0.681], [0.0, 5.781, 0.681], [3.854, 9.634, 0.681], [3.854, 1.927, 0.681], [3.854, 5.781, 0.681], [1.927, 5.781, 2.044], [1.927, 9.634, 2.044], [1.927, 1.927, 2.044], [5.781, 5.781, 2.044], [5.781, 9.634, 2.044], [5.781, 1.927, 2.044], [1.927, 7.708, 3.406], [1.927, 0.0, 3.406], [1.927, 3.854, 3.406], [5.781, 7.708, 3.406], [5.781, 0.0, 3.406], [5.781, 3.854, 3.406], [3.854, 3.854, 4.769], [3.854, 7.708, 4.769], [3.854, 0.0, 4.769], [7.708, 3.854, 4.769], [7.708, 7.708, 4.769], [7.708, 0.0, 4.769], [3.855, 5.768, 6.135], [3.86, 9.643, 6.139], [3.851, 1.937, 6.143], [7.715, 5.765, 6.123], [7.695, 9.642, 6.12], [7.705, 1.931, 6.131], [1.91, 9.645, 7.472], [1.925, 5.726, 7.499], [5.793, 5.766, 7.489], [5.79, 9.656, 7.516], [1.916, 1.967, 7.507], [5.785, 1.928, 7.51], [1.924, 7.685, 8.774], [1.884, 0.028, 8.822], [5.83, 7.698, 8.826], [5.804, 3.852, 8.879], [5.759, 0.024, 8.904], [1.913, 3.845, 8.959], [3.853, 7.66, 10.085], [0.06, 7.684, 10.195], [3.763, 11.547, 10.209], [0.014, 0.09, 10.256], [3.909, 3.809, 10.27], [7.659, 3.908, 10.352], [3.926, 5.813, 11.515], [3.766, 9.539, 11.456], [0.094, 9.648, 11.484], [3.81, 1.862, 11.652], [0.06, 5.87, 11.725], [7.648, 1.976, 11.757], [5.78, 9.592, 12.632], [5.74, 6.199, 12.986], [2.134, 5.833, 13.027], [1.924, 2.256, 13.065], [1.95, 9.495, 13.038], [5.693, 1.396, 13.063], [5.876, 11.154, 13.83], [5.642, 8.094, 13.987], [2.236, 4.036, 14.084], [2.738, 7.11, 14.431], [3.264, 10.239, 14.376], [5.204, 5.225, 14.584], [0.79, 9.311, 14.62], [0.217, 6.169, 14.635], [4.729, 1.961, 14.756], [1.678, 1.104, 14.651], [7.324, 3.17, 14.823], [4.459, 11.427, 15.335], [6.456, 9.727, 15.312], [4.171, 8.567, 15.392], [0.838, 4.486, 15.575], [3.352, 5.338, 15.566], [5.474, 3.497, 15.636], [1.084, 7.54, 15.627], [2.848, 2.726, 15.742], [6.279, 6.805, 15.677], [1.765, 10.854, 15.659], [0.288, 1.625, 15.99], [7.479, 11.22, 16.506], [4.329, 6.938, 16.747], [4.95, 10.03, 16.723], [3.617, 1.058, 17.069], [6.814, 5.087, 16.907], [2.415, 9.115, 16.896], [1.811, 6.097, 17.031], [7.368, 8.479, 16.892], [1.21, 3.071, 17.133], [3.976, 4.015, 17.09], [6.276, 2.274, 17.275], [2.224, 4.463, 18.483], [7.37, 3.686, 18.478], [4.536, 2.378, 18.426], [3.079, 7.623, 18.355], [-0.026, 6.7, 17.992], [5.313, 5.789, 18.149], [3.28, 10.7, 17.886], [0.783, 9.936, 18.002], [5.562, 8.483, 18.032], [1.762, 1.218, 18.146], [6.827, 0.421, 18.348], [2.652, 2.648, 19.428], [7.773, 1.85, 19.49], [5.143, 0.66, 19.506], [3.49, 5.881, 19.422], [0.658, 5.302, 19.594], [5.531, 4.145, 19.503], [4.047, 9.191, 19.354], [1.18, 8.202, 19.271], [6.272, 7.106, 19.514], [2.433, 11.48, 19.596], [6.659, 9.952, 19.076], [2.004, 6.768, 20.617], [6.624, 5.642, 20.994], [3.785, 4.155, 20.67], [2.303, 9.58, 20.547], [7.489, 8.905, 20.728], [4.499, 7.387, 20.722], [3.567, 1.25, 20.729], [0.588, 11.606, 20.619], [5.683, 10.601, 20.843], [1.209, 3.469, 20.619], [5.941, 2.332, 20.585], [2.198, 4.856, 21.905], [7.156, 3.71, 21.801], [4.474, 2.729, 22.102], [2.954, 8.099, 21.977], [0.231, 7.024, 21.809], [4.818, 5.55, 21.937], [3.739, 10.917, 21.749], [0.897, 10.066, 22.064], [5.663, 8.746, 21.915], [1.662, 1.627, 21.946], [6.66, 0.634, 21.836], [1.386, 8.031, 23.399], [6.442, 7.216, 23.276], [3.498, 6.195, 23.424], [2.357, 11.348, 23.288], [6.982, 10.672, 23.364], [4.222, 9.535, 23.332], [2.764, 3.018, 23.458], [0.081, 2.243, 23.343], [4.877, 0.805, 22.995], [0.408, 5.216, 23.124], [5.757, 3.987, 23.36]]}}, {"contact_face": "(100)", "contact_strains_percent": [-0.4, -0.4], "area_angstrom2": 74.3, "formula": "Ga40Mo48N50P45", "electron_barrier_eV": 1.38, "hole_barrier_eV": 0.85, "interface_energy_J_per_m2": 1.35, "rough_electron_barriers_at_the_semiconductors_upper_and_lower_faces_from_the_field_in_its_middle_eV": null, "k_mesh": [4, 4, 1], "largest_force_eV_per_angstrom": 0.117, "relaxation_settled": true, "thickest_mixed_layer_angstrom": 0.0, "contact_atoms": 98, "contact_atoms_over_3.6_angstrom_from_the_semiconductors": 64, "structure_from_the_learned_potential": {"lattice_angstrom": [[3.854, 7.707, 0.0], [-7.707, 3.854, 0.0], [3.486, -1.546, 37.432]], "species": ["N", "N", "N", "N", "N", "N", "N", "Mo", "N", "Mo", "Mo", "Mo", "Mo", "Mo", "Mo", "Mo", "Mo", "N", "Mo", "N", "Mo", "N", "N", "Mo", "Mo", "N", "Mo", "N", "N", "Mo", "N", "Mo", "N", "P", "P", "P", "P", "P", "Ga", "Ga", "Ga", "Ga", "Ga", "P", "P", "P", "P", "P", "Ga", "Ga", "Ga", "Ga", "Ga", "P", "P", "P", "P", "P", "Ga", "Ga", "Ga", "Ga", "Ga", "P", "P", "P", "P", "P", "Ga", "Ga", "Ga", "Ga", "Ga", "P", "P", "P", "P", "P", "Ga", "Ga", "Ga", "Ga", "Ga", "P", "P", "P", "P", "P", "Ga", "Ga", "Ga", "Ga", "Ga", "P", "P", "P", "P", "P", "Ga", "Ga", "Ga", "Ga", "Ga", "P", "P", "P", "P", "P", "Ga", "Ga", "Ga", "Ga", "Ga", "P", "P", "P", "P", "P", "N", "Mo", "N", "N", "Mo", "Mo", "N", "Mo", "N", "N", "Mo", "Mo", "Mo", "N", "N", "N", "Mo", "Mo", "Mo", "Mo", "Mo", "Mo", "Mo", "Mo", "Mo", "N", "N", "N", "N", "N", "N", "N", "N", "Mo", "Mo", "Mo", "Mo", "Mo", "Mo", "Mo", "Mo", "N", "N", "N", "N", "N", "N", "N", "N", "Mo", "Mo", "Mo", "Mo", "Mo", "Mo", "Mo", "Mo", "N", "N", "N", "N", "N", "N", "N", "N"], "cartesian_positions_angstrom": [[-4.54, 3.347, -14.789], [1.687, 5.305, -14.748], [-0.584, 1.566, -14.909], [-1.729, 4.18, -14.911], [-5.536, 6.226, -14.874], [-3.343, 9.948, -14.838], [-2.309, 7.083, -14.89], [-3.564, 5.209, -14.992], [0.495, 7.936, -14.78], [-2.692, 2.286, -14.954], [-0.423, 6.02, -14.904], [2.601, 7.262, -14.584], [-4.263, 7.922, -14.621], [-1.359, 9.04, -14.6], [-6.476, 4.25, -14.584], [0.406, 3.464, -14.859], [-1.291, 4.346, -12.933], [-3.269, 5.122, -12.924], [-2.516, 7.328, -12.82], [-0.624, 6.358, -12.871], [0.325, 8.41, -12.671], [2.196, 7.214, -12.589], [-2.38, 2.432, -12.776], [-3.514, 10.318, -12.624], [-0.359, 1.273, -12.68], [-6.056, 4.325, -12.583], [-4.906, 6.226, -12.716], [-4.438, 8.261, -12.561], [-1.587, 9.274, -12.529], [1.081, 5.258, -12.706], [0.476, 3.271, -12.684], [-4.137, 3.25, -11.987], [0.095, 7.863, -10.695], [-4.009, 5.383, -10.385], [0.191, 6.195, -10.271], [-0.082, 1.137, -10.134], [-3.778, 10.462, -10.099], [0.011, 9.448, -10.039], [-1.955, 5.776, -9.094], [-5.805, 5.642, -8.916], [2.012, 5.934, -8.818], [-1.963, 9.741, -8.747], [-1.871, 1.824, -8.738], [-5.782, 7.699, -7.662], [-1.871, 3.887, -7.598], [-2.009, 7.673, -7.594], [-5.728, 3.888, -7.352], [1.898, 7.701, -7.31], [-0.1, 7.7, -6.12], [-3.761, 3.863, -6.119], [-3.897, 7.694, -6.179], [0.022, 0.001, -6.061], [0.036, 3.867, -6.188], [-3.854, 1.927, -4.769], [-3.854, 5.781, -4.769], [-3.854, 9.634, -4.769], [0.0, 1.927, -4.769], [0.0, 5.781, -4.769], [1.927, 5.781, -3.406], [-1.927, 1.927, -3.406], [-1.927, 5.781, -3.406], [-1.927, 9.634, -3.406], [-5.781, 5.781, -3.406], [1.927, 7.708, -2.044], [-1.927, 3.854, -2.044], [-1.927, 7.708, -2.044], [-5.781, 3.854, -2.044], [1.927, 3.854, -2.044], [-3.854, 7.708, -0.681], [0.0, 0.0, -0.681], [0.0, 3.854, -0.681], [0.0, 7.708, -0.681], [-3.854, 3.854, -0.681], [-3.854, 9.634, 0.681], [0.0, 1.927, 0.681], [0.0, 5.781, 0.681], [0.0, 9.634, 0.681], [-3.854, 5.781, 0.681], [-1.927, 5.781, 2.044], [-1.927, 9.634, 2.044], [-5.781, 5.781, 2.044], [1.927, 5.781, 2.044], [-1.927, 1.927, 2.044], [-1.927, 7.708, 3.406], [-5.781, 3.854, 3.406], [1.927, 3.854, 3.406], [1.927, 7.708, 3.406], [-1.927, 3.854, 3.406], [0.0, 3.854, 4.769], [0.0, 7.708, 4.769], [-3.854, 3.854, 4.769], [-3.854, 7.708, 4.769], [-3.854, 11.561, 4.769], [0.017, 5.774, 6.127], [0.045, 9.63, 6.105], [-3.887, 5.787, 6.158], [-3.892, 9.645, 6.122], [0.005, 1.917, 6.135], [-1.911, 9.678, 7.38], [-1.916, 5.768, 7.469], [-1.9, 1.862, 7.519], [1.909, 5.76, 7.556], [-5.825, 5.812, 7.568], [-1.937, 7.782, 8.702], [-1.902, 3.806, 8.816], [-5.772, 3.817, 8.823], [1.874, 7.666, 8.964], [1.858, 3.881, 8.998], [-3.782, 7.718, 10.161], [-3.815, 3.898, 10.173], [-0.158, 7.865, 10.245], [-3.843, 11.337, 10.226], [-0.141, 4.128, 10.361], [-3.231, 5.817, 11.442], [-1.003, 6.045, 11.515], [-3.844, 2.08, 11.616], [-3.648, 9.445, 11.682], [-6.974, 5.294, 11.701], [0.138, 2.973, 11.863], [-1.613, 9.505, 13.413], [-4.689, 3.788, 13.83], [1.081, 5.466, 13.916], [0.205, 3.297, 13.86], [-4.621, 8.741, 14.033], [-1.81, 4.367, 13.936], [-3.0, 2.467, 13.974], [-2.684, 7.622, 13.965], [-5.513, 6.603, 13.986], [-3.454, 5.672, 13.976], [-6.592, 4.754, 13.976], [-0.957, 6.343, 14.017], [-0.973, 1.624, 14.126], [0.142, 8.198, 13.959], [-3.475, 10.432, 14.133], [2.167, 7.27, 14.195], [-4.662, 3.29, 15.812], [-1.826, 4.757, 15.994], [1.319, 5.596, 16.015], [-5.817, 6.401, 16.099], [-2.646, 7.309, 16.052], [-0.651, 1.75, 16.235], [-3.842, 10.267, 16.152], [0.08, 8.584, 15.962], [2.007, 7.646, 16.244], [-3.926, 5.405, 16.063], [0.074, 3.806, 16.047], [-2.671, 2.69, 16.247], [-4.636, 8.161, 16.109], [-0.64, 6.527, 16.255], [-1.9, 9.306, 16.39], [-6.577, 4.33, 16.155], [-1.592, 9.492, 18.489], [-0.905, 6.406, 18.452], [2.114, 7.248, 18.488], [-4.681, 8.677, 18.145], [-3.417, 5.632, 18.046], [-2.938, 2.601, 18.446], [0.234, 3.368, 18.081], [-6.613, 4.819, 18.137], [-1.704, 4.414, 18.27], [-0.966, 1.62, 18.386], [-5.436, 6.579, 18.315], [-4.706, 3.792, 18.173], [0.197, 8.298, 18.275], [0.989, 5.432, 18.203], [-3.558, 10.452, 18.387], [-2.755, 7.602, 18.37], [-2.954, 7.511, 20.628], [-1.557, 4.721, 20.437], [0.913, 5.683, 20.282], [-5.36, 6.648, 20.522], [-4.6, 3.513, 20.292], [0.044, 8.725, 20.403], [-0.708, 1.715, 20.602], [-3.824, 10.68, 20.514], [-2.605, 2.804, 20.56], [1.88, 7.584, 20.568], [-6.449, 4.71, 20.358], [-1.975, 9.464, 20.612], [-0.902, 6.773, 20.585], [0.25, 3.594, 20.258], [-4.74, 8.662, 20.35], [-3.642, 5.48, 20.301]]}, "structure_relaxed_in_r2scan": {"lattice_angstrom": [[3.854, 7.707, 0.0], [-7.707, 3.854, 0.0], [3.611, -1.438, 37.397]], "species": ["N", "N", "N", "N", "N", "N", "N", "Mo", "N", "Mo", "Mo", "Mo", "Mo", "Mo", "Mo", "Mo", "Mo", "N", "Mo", "N", "Mo", "N", "N", "Mo", "Mo", "N", "Mo", "N", "N", "Mo", "N", "Mo", "N", "P", "P", "P", "P", "P", "Ga", "Ga", "Ga", "Ga", "Ga", "P", "P", "P", "P", "P", "Ga", "Ga", "Ga", "Ga", "Ga", "P", "P", "P", "P", "P", "Ga", "Ga", "Ga", "Ga", "Ga", "P", "P", "P", "P", "P", "Ga", "Ga", "Ga", "Ga", "Ga", "P", "P", "P", "P", "P", "Ga", "Ga", "Ga", "Ga", "Ga", "P", "P", "P", "P", "P", "Ga", "Ga", "Ga", "Ga", "Ga", "P", "P", "P", "P", "P", "Ga", "Ga", "Ga", "Ga", "Ga", "P", "P", "P", "P", "P", "Ga", "Ga", "Ga", "Ga", "Ga", "P", "P", "P", "P", "P", "N", "Mo", "N", "N", "Mo", "Mo", "N", "Mo", "N", "N", "Mo", "Mo", "Mo", "N", "N", "N", "Mo", "Mo", "Mo", "Mo", "Mo", "Mo", "Mo", "Mo", "Mo", "N", "N", "N", "N", "N", "N", "N", "N", "Mo", "Mo", "Mo", "Mo", "Mo", "Mo", "Mo", "Mo", "N", "N", "N", "N", "N", "N", "N", "N", "Mo", "Mo", "Mo", "Mo", "Mo", "Mo", "Mo", "Mo", "N", "N", "N", "N", "N", "N", "N", "N"], "cartesian_positions_angstrom": [[-4.552, 3.204, -14.753], [1.555, 5.185, -14.838], [-0.621, 1.374, -14.926], [-1.682, 4.077, -14.897], [-5.563, 6.061, -14.888], [-3.412, 9.836, -14.861], [-2.406, 6.984, -14.836], [-3.615, 5.067, -15.025], [0.445, 7.848, -14.737], [-2.718, 2.154, -14.973], [-0.452, 5.865, -14.66], [2.557, 7.101, -14.522], [-4.345, 7.771, -14.567], [-1.428, 8.896, -14.49], [-6.554, 4.087, -14.537], [0.368, 3.363, -14.918], [-1.332, 4.271, -12.875], [-3.34, 5.057, -12.931], [-2.651, 7.22, -12.75], [-0.739, 6.295, -12.713], [0.265, 8.374, -12.618], [2.128, 7.163, -12.53], [-2.448, 2.355, -12.852], [-3.556, 10.233, -12.583], [-0.43, 1.219, -12.664], [-6.083, 4.239, -12.571], [-5.024, 6.194, -12.688], [-4.525, 8.232, -12.564], [-1.693, 9.173, -12.467], [1.046, 5.243, -12.624], [0.486, 3.211, -12.701], [-4.179, 3.248, -12.033], [0.088, 7.845, -10.638], [-4.018, 5.363, -10.405], [0.188, 6.175, -10.246], [-0.1, 1.144, -10.125], [-3.799, 10.471, -10.077], [0.004, 9.443, -10.036], [-1.953, 5.745, -9.092], [-5.813, 5.655, -8.92], [1.998, 5.922, -8.792], [-1.966, 9.737, -8.76], [-1.888, 1.845, -8.741], [-5.782, 7.695, -7.64], [-1.87, 3.884, -7.572], [-2.003, 7.666, -7.595], [-5.736, 3.884, -7.367], [1.9, 7.715, -7.312], [-0.097, 7.7, -6.123], [-3.772, 3.862, -6.121], [-3.891, 7.69, -6.175], [0.019, 0.004, -6.064], [0.037, 3.864, -6.174], [-3.854, 1.927, -4.769], [-3.854, 5.781, -4.769], [-3.854, 9.634, -4.769], [0.0, 1.927, -4.769], [0.0, 5.781, -4.769], [1.927, 5.781, -3.406], [-1.927, 1.927, -3.406], [-1.927, 5.781, -3.406], [-1.927, 9.634, -3.406], [-5.781, 5.781, -3.406], [1.927, 7.708, -2.044], [-1.927, 3.854, -2.044], [-1.927, 7.708, -2.044], [-5.781, 3.854, -2.044], [1.927, 3.854, -2.044], [-3.854, 7.708, -0.681], [0.0, 0.0, -0.681], [0.0, 3.854, -0.681], [0.0, 7.708, -0.681], [-3.854, 3.854, -0.681], [-3.854, 9.634, 0.681], [0.0, 1.927, 0.681], [0.0, 5.781, 0.681], [0.0, 9.634, 0.681], [-3.854, 5.781, 0.681], [-1.927, 5.781, 2.044], [-1.927, 9.634, 2.044], [-5.781, 5.781, 2.044], [1.927, 5.781, 2.044], [-1.927, 1.927, 2.044], [-1.927, 7.708, 3.406], [-5.781, 3.854, 3.406], [1.927, 3.854, 3.406], [1.927, 7.708, 3.406], [-1.927, 3.854, 3.406], [0.0, 3.854, 4.769], [0.0, 7.708, 4.769], [-3.854, 3.854, 4.769], [-3.854, 7.708, 4.769], [-3.854, 11.561, 4.769], [0.013, 5.777, 6.133], [0.045, 9.627, 6.106], [-3.883, 5.787, 6.159], [-3.887, 9.645, 6.12], [0.011, 1.919, 6.136], [-1.908, 9.68, 7.382], [-1.922, 5.77, 7.477], [-1.899, 1.862, 7.512], [1.918, 5.765, 7.541], [-5.818, 5.809, 7.564], [-1.933, 7.786, 8.713], [-1.916, 3.8, 8.816], [-5.777, 3.815, 8.822], [1.883, 7.667, 8.955], [1.878, 3.892, 8.988], [-3.778, 7.757, 10.184], [-3.832, 3.89, 10.178], [-0.14, 7.851, 10.238], [-3.837, 11.35, 10.232], [-0.128, 4.128, 10.322], [-3.208, 5.813, 11.41], [-0.988, 6.026, 11.486], [-3.822, 2.052, 11.605], [-3.598, 9.49, 11.724], [-6.904, 5.315, 11.67], [0.194, 2.988, 11.823], [-1.502, 9.456, 13.498], [-4.643, 3.778, 13.768], [1.069, 5.402, 13.881], [0.288, 3.272, 13.799], [-4.57, 8.669, 14.016], [-1.786, 4.288, 13.946], [-2.884, 2.433, 13.886], [-2.683, 7.579, 13.942], [-5.403, 6.595, 13.975], [-3.427, 5.61, 13.951], [-6.559, 4.8, 13.949], [-0.92, 6.286, 13.981], [-0.89, 1.57, 14.096], [0.163, 8.132, 13.91], [-3.428, 10.433, 14.127], [2.214, 7.185, 14.112], [-4.558, 3.22, 15.717], [-1.735, 4.712, 15.971], [1.412, 5.53, 15.904], [-5.742, 6.36, 16.111], [-2.533, 7.224, 15.97], [-0.544, 1.682, 16.194], [-3.819, 10.164, 16.065], [0.208, 8.541, 15.892], [2.108, 7.556, 16.212], [-3.797, 5.392, 16.071], [0.168, 3.72, 15.993], [-2.609, 2.629, 16.287], [-4.576, 8.213, 16.313], [-0.608, 6.472, 16.269], [-1.793, 9.261, 16.29], [-6.453, 4.308, 16.111], [-1.464, 9.41, 18.41], [-0.79, 6.315, 18.435], [2.227, 7.131, 18.472], [-4.554, 8.453, 18.497], [-3.294, 5.537, 18.058], [-2.847, 2.52, 18.439], [0.339, 3.291, 18.036], [-6.544, 4.736, 18.104], [-1.582, 4.331, 18.275], [-0.849, 1.546, 18.352], [-5.336, 6.461, 18.265], [-4.601, 3.707, 18.146], [0.303, 8.226, 18.277], [1.113, 5.353, 18.174], [-3.471, 10.361, 18.342], [-2.647, 7.523, 18.265], [-2.874, 7.455, 20.442], [-1.426, 4.643, 20.401], [1.024, 5.628, 20.274], [-5.259, 6.639, 20.364], [-4.511, 3.428, 20.238], [0.145, 8.663, 20.365], [-0.615, 1.666, 20.582], [-3.72, 10.657, 20.48], [-2.542, 2.722, 20.561], [2.004, 7.531, 20.54], [-6.344, 4.688, 20.333], [-1.87, 9.409, 20.539], [-0.829, 6.658, 20.569], [0.374, 3.546, 20.235], [-4.662, 8.635, 20.634], [-3.546, 5.409, 20.278]]}}], "notes_on_the_results": {"why_null": "Values of rough_electron_barriers_at_the_semiconductors_upper_and_lower_faces_from_the_field_in_its_middle_eV that aren't known to be sound are left out.", "notes": ["in cell 3 the two interfaces together are rich in the semiconductor's anions, as the search could choose among a face's endings and add atoms; a real contact with fewer to draw on could have another barrier", "at this strain the contact's ideal crystal is unstable, and distorts in the cell as it does in the bulk; the interface energy is rough, since a thin film needn't distort just as that bulk does, and each 0.03 eV an atom between them is worth about 0.3 J/m², or 37% of the interface energy", "the search could add or remove atoms at the chemical potentials given, as if from a reservoir, and the interface energy includes what that gained; had the two crystals been their only source, with pure elements left over, the same cells would give 1.11 J/m², or less if those elements reacted in turn", "the learned potential has this contact's own cell up to 44% from r²SCAN's, so its choice of cells is less sure"]}, "run_times": ["structure search with the learned potential PET-MAD, 6 runs (110 to 234 atoms): 687 to 1,180 s each on 16 vCPUs (AMD EPYC).", "r²SCAN relaxation in our DFT code, 3 runs (183 to 234 atoms): 787 to 1,324 s each on 16 vCPUs (AMD EPYC).", "r²SCAN single point in our DFT code (183 atoms): 1,137 s on 16 vCPUs (AMD EPYC).", "r²SCAN single point in our DFT code (234 atoms): 98 s on 60 vCPUs (AMD EPYC).", "r²SCAN single point in our DFT code (183 atoms): 248 s on 16 vCPUs (AMD EPYC).", "r²SCAN single points of the bulk references in our DFT code (2 atoms): 6 s on 16 vCPUs (AMD EPYC).", "relaxation of the strained bulk contact with the learned potential PET-MAD, 3 runs (2 atoms): 18 to 21 s each on 4 vCPUs (AMD EPYC).", "relaxations of a shaken bulk supercell with the learned potential PET-MAD, 3 runs (64 to 88 atoms): 60 to 124 s each on 16 vCPUs (Intel Xeon).", "r²SCAN relaxation of a bulk supercell of the contact in our DFT code, 3 runs (64 to 88 atoms): 47 to 308 s each on 16 vCPUs (AMD EPYC, Intel Xeon).", "r²SCAN single point of a bulk supercell of the contact in our DFT code, 6 runs (64 to 88 atoms): 20 to 223 s each on 16 vCPUs (AMD EPYC, Intel Xeon)."]}